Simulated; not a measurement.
{"formula": "EuRhO3", "space_group": "Pnma", "property": "relaxed structure and formation energy", "method": {"name": "r²SCAN", "program": "dft", "known_error": "On oxides and halides in our tests, it missed measured formation enthalpies by 0.07 eV per atom and volumes by 1% on average. Its competing phases and elements may have used one too. Put on one zero, their energies agreed within 0.13 meV per atom in nine of ten, but about one magnetic run in fifty ended in another state."}, "notes": ["A learned potential took the relaxation's first steps, and DFT finished it. No distortion of lower symmetry was looked for, except any that an order of spins or orbitals brings, so the crystal may be unstable against one.", "The hull is built from a list of measured and predicted phases of these elements, in the same method. Most of those were relaxed by a learned potential and then loosely by DFT, which in a few left the potential's cell as it was.", "In our tests the cohesive energies of 22 transition metals missed by 0.4 eV per atom on average, and a compound carries its elements' errors in proportion.", "A label such as O1 counts that element's sites, in the structure's order.", "The formation energy is relative to distorted bcc Eu (antiferromagnetic in r²SCAN), fcc Rh and O₂ molecules.", "r²SCAN puts Eu's filled 4f levels too high, which narrows the gap of a compound of divalent Eu or closes it, and its volume can be 5% too small. It also binds trivalent Eu too weakly, by about 0.6 eV for each Eu atom beyond its usual error, in our test against measurement.", "Beside the open 4f shell of trivalent Ce, Eu or Yb, the gap in r²SCAN usually opens at the 4f levels, and was 4 to 8 times too narrow in our tests on five oxides.", "r²SCAN can choose the wrong magnetic order, or give one to a crystal that really has none."], "caution": "Some of these results are doubtful; see the notes after them.", "structure": {"cell": {"a": 5.745, "b": 7.695, "c": 5.363}, "sites": [["Eu", "4c", 0.0771, 0.25, 0.4754], ["Rh", "4a", 0, 0, 0], ["O", "4c", 0.4645, 0.25, 0.6126], ["O", "8d", 0.1954, 0.5546, 0.6869]], "relaxed_in": "r²SCAN", "before_relaxation": {"source": "a measured one from the Crystallography Open Database", "space_group": "Pnma", "cell": {"a": 5.757, "b": 7.679, "c": 5.298}, "sites": [["Eu", "4c", 0.077, 0.25, 0.4752], ["Rh", "4a", 0, 0, 0], ["O", "4c", 0.4605, 0.25, 0.6173], ["O", "8d", 0.1939, 0.556, 0.6824]]}}, "values": {"formation_energy_eV_per_atom": -2.098, "energy_above_hull_meV_per_atom": 0, "cohesive_energy_eV_per_atom": 5.33, "band_gap_eV": 0.08, "gap_is_direct": false, "least_direct_gap_eV": 0.09, "density_g_per_cm3": 8.48, "volume_Å3_per_atom": 11.86, "magnetic_order": "ferromagnetic", "kind_of_order_is_decided_in_this_method": false, "net_moment_μB_per_formula_unit": 6.0, "dimensions_of_bonding": 3, "is_polar": false, "nearest_neighbours_Å": {"Rh–O": 2.03, "Eu–O": 2.3}, "neighbours": {"Eu": "8 O at 2.30 to 2.69 Å [1 more O at 3.22 Å]", "Rh": "6 O (2 at 2.03 and 4 at 2.06 Å) [RhO₆ octahedron]", "O1": "2 Rh at 2.03 Å (143° apart) and 2 Eu at 2.30 and 2.34 Å", "O2": "2 Rh at 2.06 Å (145° apart) and 3 Eu (1 at 2.34, 1 at 2.52 and 1 at 2.69 Å)"}, "shortest_distances_of_other_pairs_Å": {"Eu–Rh": 3.1, "Eu–Eu": 3.75, "Rh–Rh": 3.85}, "lowest_mixture_of_other_formulas": [{"formula": "Eu2Rh2O7", "space_group": "Fd-3m", "share_of_atoms": 0.825, "formation_energy_eV_per_atom": -2.004, "structure_is_by_analogy": true}, {"formula": "Eu2O3", "space_group": "Ia-3", "share_of_atoms": 0.125, "formation_energy_eV_per_atom": -3.137}, {"formula": "Rh", "share_of_atoms": 0.05}], "energy_above_that_mixture_meV_per_atom": -53}, "measured": ["Measured at 294 K: a = 5.757 Å, b = 7.679 Å and c = 5.298 Å (Macquart et al., Crystal Growth & Design, 2006; COD 4511450). The relaxed volume is 1.2% larger. In the measured cell, the relaxed fractional coordinates put every atom within 0.04 Å of its measured place.", "Measurements find no magnetic order, down to 2.3 K, by magnetometry and Mössbauer spectroscopy (Nejadsattari et al., Physica B: Condensed Matter, 2019).", "Measured: volume 11.71 Å³/atom (294 K, diffraction)."], "notes_on_the_results": {"notes": ["Through its 8 O, Eu shares faces with 2 Rh, edges with 4 Eu and 4 Rh, and corners with 6 Eu and 2 Rh. Through its 6 O, Rh shares faces with 2 Eu, edges with 4 Eu, and corners with 2 Eu and 6 Rh (Rh–O–Rh 143 to 145°).", "Learned potentials relaxed some other structures of this formula and put them higher, and DFT didn't calculate them, so one may still be lower. The nearest are in space groups P2_1/m and Cmcm, and are estimated to lie about 10 and 20 meV per atom higher.", "The relaxed crystal is itself among the listed phases, one from the Materials Project, and the Materials Project or the COD lists a sample in its space group.", "Its Eu has a moment of about 6 μB, which marks it as trivalent, or nearly so. The real trivalent ion has no moment in its ground state, since its orbital moment, which is left out here, cancels its spin. r²SCAN also puts its one empty majority-spin 4f level at or just above the Fermi level, which closes any real gap or makes it far too narrow.", "The magnetic order is undecided, since an order that lay near or below parallel spins in rougher runs has no final run on this structure.", "A distortion to a lower symmetry shifts atoms by up to 0.04 Å, which is averaged out in the structure that is given. Before that averaging, Eu has 8 O at 2.30 to 2.73 Å.", "The band gap is indirect, from Γ to a point near k = (0.32, 0.5, 0.41). Both edges of the gap belong to the majority spin. The least direct gap within one spin lies at Γ. Here k is in the reciprocal axes of the conventional cell."]}, "run_times": {"relaxation_and_ground_state": ["r²SCAN single point (20 atoms, 36 k-points, spin-polarised): 24 s on 4 vCPUs (AMD EPYC).", "r²SCAN single point, 22 runs (spin-polarised): from 10 s (20 atoms, 120 k-points, light settings) to 1.8 min (40 atoms, 224 k-points) on 16 vCPUs, summing to 11 min.", "r²SCAN relaxation, 8 runs (spin-polarised): from 33 s (20 atoms, 180 k-points, 6 steps) to 3.0 min (20 atoms, 448 k-points, 6 steps) on 16 vCPUs (AMD EPYC), summing to 14 min.", "r²SCAN single point with band energies, 2 runs (20 atoms, 392 k-points, spin-polarised): 79 s (bands at 35 k-points) and 1.7 min (bands at 181 k-points) on 16 vCPUs (AMD EPYC).", "Together these used 7.4 vCPU-hours."]}}